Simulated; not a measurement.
{"formula": "FeSnOS", "space_group": "P4/nmm", "property": "phonon spectrum", "method": {"name": "harmonic phonons by finite displacements in r²SCAN", "program": "Our DFT code for the forces and phonopy 4.13 for the interpolation, with our own scripts for the force constants and sums", "known_error": "In our tests of r²SCAN, 11 of 136 crystals with a measured structure had an imaginary mode, and in 7 crystals whose lowest mode was at 20i to 73i cm⁻¹, VASP's lay within 9 cm⁻¹ of it."}, "notes": ["The force constants are from frozen waves at 8 distinct wavevectors, on a superlattice that is at least 11 Å across. The softest waves were calculated again with more k-points.", "In its magnetic state the force constants repeat in a cell 2 times the primitive one, in which modes are counted.", "The electrons are smeared by 0.15 eV, which weakens any anomaly that comes from the Fermi surface.", "The modes are counted in a larger cell than the crystal's primitive one, and each wave holds several of the crystal's own. So Γ, the zone's boundary and a wave that doubles the cell are here the larger cell's, and no frequency counts as the crystal's value at one of those.", "The k-points can move a metal's low modes far: in our tests a denser mesh raised one by half in one metal, and made a large imaginary one real in another.", "A negative frequency is an imaginary one.", "Wavevectors q are in the reciprocal axes of the conventional cell.", "The values leave out spin–orbit coupling.", "The remaining notes are on the crystal's structure and ground state.", "Without a U, r²SCAN can turn an insulating sulfide or selenide with moments into a metal, as r²SCAN did GaV₄S₈ in our tests, though most such metals had no gap in HSE06 either.", "r²SCAN can give a metal moments that are too large, or that the real one lacks, and can choose the wrong order."], "caution": "Some of these results are doubtful; see the notes after them.", "values": {"has_imaginary_modes": true, "most_imaginary_frequency_cm-1": -36, "most_imaginary_at": "Γ, in the larger cell", "highest_frequency_cm-1": 523, "dispersion_in_the_larger_cell_cm-1": {"(ζ, 0, 0)": {"ζ = 0": [-36, -36, -23, -17, 0, 0, 0, 33, 33, 56, 56, 58, 61, 77, 77, 82, 83, 87, 106, 122, 122, 128, 139, 140, 148, 150, 150, 152, 165, 166, 174, 181, 185, 188, 190, 193, 204, 267, 276, 308, 330, 331, 447, 448, 493, 503, 512, 519], "ζ = 1/4*": [39, 48, 53, 60, 61, 71, 71, 77, 82, 83, 89, 89, 101, 118, 124, 126, 129, 148, 150, 150, 152, 154, 155, 161, 164, 167, 169, 173, 182, 187, 189, 189, 191, 192, 204, 204, 223, 250, 279, 291, 334, 384, 446, 448, 472, 495, 498, 509], "ζ = 1/2": [65, 65, 65, 65, 68, 68, 74, 74, 93, 93, 97, 97, 142, 142, 144, 144, 144, 144, 164, 164, 165, 165, 169, 169, 199, 199, 203, 203, 212, 212, 213, 213, 234, 234, 236, 236, 249, 249, 251, 251, 404, 404, 452, 452, 466, 466, 473, 473]}, "(ζ, ζ, 0)": {"ζ = 0": [-36, -36, -23, -17, 0, 0, 0, 33, 33, 56, 56, 58, 61, 77, 77, 82, 83, 87, 106, 122, 122, 128, 139, 140, 148, 150, 150, 152, 165, 166, 174, 181, 185, 188, 190, 193, 204, 267, 276, 308, 330, 331, 447, 448, 493, 503, 512, 519], "ζ = 1/8*": [10, 25, 28, 38, 43, 57, 63, 66, 68, 71, 71, 78, 79, 84, 87, 110, 118, 120, 126, 139, 141, 141, 147, 148, 150, 156, 162, 166, 175, 176, 176, 186, 186, 195, 197, 204, 208, 257, 291, 301, 333, 355, 435, 459, 471, 507, 509, 514], "ζ = 1/4": [38, 38, 53, 53, 55, 55, 67, 67, 80, 80, 87, 87, 90, 90, 104, 104, 120, 120, 133, 133, 142, 142, 160, 160, 167, 167, 172, 172, 178, 178, 210, 210, 220, 220, 235, 235, 238, 238, 261, 261, 400, 400, 410, 410, 484, 484, 514, 514]}, "(0, 0, ζ)": {"ζ = 0": [-36, -36, -23, -17, 0, 0, 0, 33, 33, 56, 56, 58, 61, 77, 77, 82, 83, 87, 106, 122, 122, 128, 139, 140, 148, 150, 150, 152, 165, 166, 174, 181, 185, 188, 190, 193, 204, 267, 276, 308, 330, 331, 447, 448, 493, 503, 512, 519], "ζ = 1/4*": [-33, -32, -22, -18, 19, 19, 22, 33, 33, 53, 55, 56, 56, 70, 72, 74, 82, 82, 105, 112, 114, 120, 139, 139, 146, 148, 150, 153, 165, 165, 175, 180, 186, 187, 190, 193, 204, 270, 276, 308, 330, 331, 447, 448, 493, 502, 512, 520], "ζ = 1/2": [-29, -29, -23, -20, -17, 30, 30, 38, 39, 43, 44, 55, 55, 65, 67, 73, 82, 82, 91, 105, 108, 119, 139, 139, 144, 146, 151, 152, 164, 165, 177, 179, 186, 187, 190, 193, 204, 273, 276, 309, 330, 331, 447, 448, 493, 502, 512, 520]}}, "density_of_states": {"bin_width_cm-1": 40, "percent_of_modes": [3, 17, 14, 14, 19, 10, 5, 2, 1, 1, 3, 5, 6, 0], "percent_imaginary": 0.4}, "mean_frequency_cm-1": null, "zero_point_energy_meV_per_atom": null, "vibrational_entropy_J_per_K_mol_atoms": null, "isochoric_heat_capacity_J_per_K_mol_atoms": null}, "structure": {"origin_choice": 2, "cell": {"a": 4.033, "c": 8.596}, "sites": [["Fe", "2c", 0.25, 0.25, 0.018], ["Sn", "2c", 0.25, 0.25, 0.6667], ["O", "2a", 0.75, 0.25, 0], ["S", "2c", 0.25, 0.25, 0.3537]], "relaxed_in": "r²SCAN", "starting_structure": "a calculated one from the Open Quantum Materials Database"}, "ground_state": {"method": "r²SCAN", "program": "our DFT code", "energy_above_hull_meV_per_atom": 189, "magnetic_order": "antiferromagnetic", "kind_of_order_is_decided_in_this_method": false}, "notes_on_the_results": {"notes": ["There are imaginary modes at 2 of the 8 wavevectors that were calculated. The lowest calculated mode is 36i cm⁻¹ at Γ. It has 55% of its kinetic energy on S and 37% on Sn, and moves the atoms mostly perpendicular to c. S moves furthest. So in r²SCAN the crystal would distort at 0 K, but that functional can invent such a mode in a magnetic metal. In our test it gave a stable ferromagnet (hcp Co) a mode of about 250i cm⁻¹ in two codes, where PBEsol has a real one at 266 cm⁻¹.", "At Γ the optical modes are at 36i, 36i, 23i, 17i, 33, 33, 56, 56, 58, 61, 77, 77, 82, 83, 87, 106, 122, 122, 128, 139, 140, 148, 150, 150, 152, 165, 166, 174, 181, 185, 188, 190, 193, 204, 267, 276, 308, 330, 331, 447, 448, 493, 503, 512 and 519 cm⁻¹.", "On the zone's boundary, where a wave doubles the cell, the lowest mode at each point is 29i cm⁻¹ at q = (0, 0, 1/2), 34 cm⁻¹ at q = (1/4, 1/4, 1/2), 38 cm⁻¹ at q = (1/4, 1/4, 0), 48 cm⁻¹ at q = (1/2, 0, 1/2) and 65 cm⁻¹ at q = (1/2, 0, 0).", "The sums over the modes don't count as values, since they need every mode to be real. With every imaginary mode, which is 0.4% of all, taken as a real one of the same size, the sums over the zone give a mean frequency of 192 cm⁻¹, a zero-point energy of 35.7 meV per atom, and at 298 K an entropy of 34.1 and a heat capacity of 22.7 J/(K·mol of atoms).", "The forces are those of its calculated antiferromagnetic order at 0 K.", "The dispersion's lines are in the reciprocal axes of the conventional cell, and run from Γ up to the wave that doubles the cell in which modes are counted, so each point also has the modes that are folded onto it. A point with * is interpolated, which is least sure for the lowest branches, and can make a real mode imaginary. The moments make some equivalent directions unlike. Each line is only one of those, and its indices don't say which.", "The remaining notes are on the crystal's structure and ground state.", "The magnetic order is undecided, since the states that were compared may fill their orbitals differently.", "In its magnetic order, a distortion shifts atoms by up to 0.01 Å, which is averaged out in the structure that is given."]}, "run_times": {"this_property": ["Our DFT code, r²SCAN single point, 85 runs (spin-polarised): from 52 s (32 atoms, 96 k-points) to 19 min (64 atoms, 48 k-points) on 16 vCPUs, summing to 6.5 h.", "Our DFT code, r²SCAN single point, 15 runs (64 atoms, 128 k-points, spin-polarised): 4.4 to 11 min each on 32 vCPUs, summing to 1.7 h.", "phonopy, phonon spectrum and thermal properties from given force constants (16 atoms): 4 s on 4 vCPUs (Intel Xeon).", "phonopy, phonon density of states from given force constants (16 atoms): 2 s on 4 vCPUs (Intel Xeon).", "phonopy, phonon dispersion from given force constants (16 atoms): 2 s on 4 vCPUs (Intel Xeon).", "Together these used 159 vCPU-hours."]}}